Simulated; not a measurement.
{"formula": "CsZn2HP2O8", "space_group": "Cmce", "property": "electric field gradients and quadrupole couplings", "method": {"name": "r²SCAN", "program": "dft", "known_error": "In our tests on 74 crystals, 83 quadrupole couplings of various elements lay typically 10% from the measured ones, and within 25% four times in five, though small ones can be far off."}, "notes": ["The gradients are for atoms at rest. Vzz is the tensor's principal value of largest size. A coupling is the size of eQVzz/h, for the isotope's tabulated quadrupole moment Q (Stone, IAEA, INDC(NDS)-0833, 2021). A site's number counts its element's sites in the structure's order.", "Our tests had no ²H. Where water or a CH₃, NH₃ or NH₄ group turns, a measured coupling is an average, and can be far smaller.", "The remaining notes are on the crystal's structure and ground state.", "The gap in r²SCAN is typically 20 to 30% too narrow, by our tests."], "caution": "Some of these results are doubtful; see the notes after them.", "values": {"sites": {"Cs": {"Vzz_1e21_V_per_m2": -3.33, "asymmetry": 0.5, "isotope": "133Cs", "quadrupole_coupling_size_MHz": 0.276, "highest_NQR_line_MHz": 0.058}, "Zn": {"Vzz_1e21_V_per_m2": -1.53, "asymmetry": 0.36, "Vzz_axis": "at 39° to its shortest bond (to O)", "isotope": "67Zn", "quadrupole_coupling_size_MHz": 4.51, "highest_NQR_line_MHz": 1.32}, "H": {"Vzz_1e21_V_per_m2": 0.42, "asymmetry": 0.61, "isotope": "2H", "quadrupole_coupling_size_MHz": 0.029, "highest_NQR_line_MHz": 0.026}, "P": {"Vzz_1e21_V_per_m2": 2.03, "asymmetry": 0.09}, "O1": {"Vzz_1e21_V_per_m2": 9.05, "asymmetry": 0.62, "isotope": "17O", "quadrupole_coupling_size_MHz": 5.6, "highest_NQR_line_MHz": 1.58}, "O2": {"Vzz_1e21_V_per_m2": 8.52, "asymmetry": 0.95, "isotope": "17O", "quadrupole_coupling_size_MHz": 5.28, "highest_NQR_line_MHz": 1.41}, "O3": {"Vzz_1e21_V_per_m2": 9.28, "asymmetry": 0.31, "isotope": "17O", "quadrupole_coupling_size_MHz": 5.74, "highest_NQR_line_MHz": 1.69}}}, "structure": {"cell": {"a": 6.572, "b": 15.94, "c": 7.806}, "sites": [["Cs", "4a", 0, 0, 0], ["Zn", "8e", 0.25, 0.2325, 0.25], ["H", "4b", 0.5, 0, 0], ["P", "8f", 0, 0.1426, 0.5416], ["O", "8f", 0, 0.0522, 0.611], ["O", "8f", 0, 0.203, 0.7016], ["O", "16g", 0.1946, 0.1585, 0.4397]], "relaxed_in": "r²SCAN", "starting_structure": "a calculated one from the Materials Project"}, "ground_state": {"method": "r²SCAN", "program": "dft", "energy_above_hull_meV_per_atom": 0, "magnetic_order": "none"}, "notes_on_the_results": {"notes": ["Where the asymmetry is near 1, Vzz's sign and axis say little."]}, "run_times": {"this_property": ["r²SCAN single point with electric field gradients (28 atoms, 96 k-points): 9 s on 16 vCPUs (AMD EPYC)."]}}